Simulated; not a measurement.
{"formula": "Sr3Pd4Sb4", "space_group": "Immm", "property": "relaxed structure and formation energy", "method": {"name": "r²SCAN+rVV10", "program": "dft"}, "notes": ["A learned potential took the relaxation's first steps, and DFT finished it. No distortion of lower symmetry was looked for, except any that an order of spins or orbitals brings, so the crystal may be unstable against one.", "The values with spin–orbit coupling rest on a further run, with no atom moved. All the others leave it out.", "The hull is built from a list of measured and predicted phases of these elements, in the same method. Most of those were relaxed by a learned potential and then loosely by DFT, which in a few left the potential's cell as it was.", "In our tests the cohesive energies of 22 transition metals missed by 0.4 eV per atom on average, and a compound carries its elements' errors in proportion.", "The states at the Fermi level are averaged over about 0.1 eV.", "A label such as Sr1 counts that element's sites, in the structure's order.", "The formation energy is relative to fcc Sr (ferromagnetic in r²SCAN+rVV10, unlike the real metal; the moments lower that metal by about 8 meV per Sr atom), fcc Pd (ferromagnetic in r²SCAN+rVV10, unlike the real metal; the moments lower that metal by about 10 meV per Pd atom) and rhombohedral Sb.", "Our list of phases has no other structure of this formula, so none was compared."], "structure": {"cell": {"a": 4.555, "b": 4.63, "c": 26.251}, "sites": [["Sr", "2a", 0, 0, 0], ["Sr", "4j", 0.5, 0, 0.3487], ["Pd", "4i", 0, 0, 0.2501], ["Pd", "4j", 0.5, 0, 0.0985], ["Sb", "4i", 0, 0, 0.4453], ["Sb", "4j", 0.5, 0, 0.1976]], "relaxed_in": "r²SCAN+rVV10", "before_relaxation": {"source": "a calculated one from the Alexandria database", "space_group": "Immm", "cell": {"a": 4.625, "b": 4.678, "c": 26.503}, "sites": [["Sr", "2a", 0, 0, 0], ["Sr", "4j", 0.5, 0, 0.3484], ["Pd", "4i", 0, 0, 0.2497], ["Pd", "4j", 0.5, 0, 0.0985], ["Sb", "4i", 0, 0, 0.445], ["Sb", "4j", 0.5, 0, 0.1977]]}}, "values": {"formation_energy_eV_per_atom": -0.923, "energy_above_hull_meV_per_atom": 0, "cohesive_energy_eV_per_atom": 4.09, "band_gap_eV": 0.0, "states_at_fermi_level_per_eV_per_atom": 0.41, "unenhanced_sommerfeld_coefficient_mJ_per_K2_per_mol_of_atoms": 0.96, "density_g_per_cm3": 7.05, "volume_Å3_per_atom": 25.17, "magnetic_order": "none", "formation_energy_with_spin_orbit_eV_per_atom": -0.918, "band_gap_with_spin_orbit_eV": 0.0, "states_at_fermi_level_with_spin_orbit_per_eV_per_atom": 0.41, "dimensions_of_bonding": 3, "is_polar": false, "nearest_neighbours_Å": {"Pd–Sb": 2.58, "Sr–Sb": 3.41, "Sr–Pd": 3.45}, "neighbours": {"Sr1": "4 Pd at 3.45 Å and 8 Sb at 3.55 Å", "Sr2": "6 Sb (2 at 3.41 and 4 at 3.47 Å) and 8 Pd (2 at 3.45, 2 at 3.48 and 4 at 3.53 Å) [1 more Sb at 3.97 Å]", "Pd1": "4 Sb (2 at 2.66 and 2 at 2.69 Å), 4 Pd at 3.25 Å and 4 Sr (2 at 3.45 and 2 at 3.48 Å)", "Pd2": "3 Sb (2 at 2.58 and 1 at 2.60 Å) and 6 Sr (2 at 3.45 and 4 at 3.53 Å)", "Sb1": "2 Pd at 2.58 Å (127° apart), 1 Sb at 2.87 Å and 6 Sr (2 at 3.41 and 4 at 3.55 Å)", "Sb2": "5 Pd (1 at 2.60, 2 at 2.66 and 2 at 2.69 Å) and 4 Sr at 3.47 Å [1 more Sr at 3.97 Å]"}, "lowest_mixture_of_other_formulas": [{"formula": "SrPdSb", "space_group": "P-6m2", "share_of_atoms": 0.545, "formation_energy_eV_per_atom": -1.0, "structure_is_by_analogy": true}, {"formula": "SrPd2Sb2", "space_group": "P4/nmm", "share_of_atoms": 0.455, "formation_energy_eV_per_atom": -0.828, "structure_is_from": "the Materials Project"}], "energy_above_that_mixture_meV_per_atom": -1}, "notes_on_the_results": {"notes": ["The relaxed crystal is itself among the listed phases, one from Alexandria.", "No lower state came from starting with parallel or opposed spins."], "on_the_method": {"known_error": "On compounds with a large volume per atom in our tests, it missed measured formation enthalpies by 0.06 eV per atom and volumes by 1.7% on average. Its competing phases and elements may have used any of our builds. Put on one zero, their energies agreed within 0.13 meV per atom in nine of ten, but about one magnetic run in fifty ended in another state."}}, "run_times": {"relaxation_and_ground_state": ["The learned potential PET-MAD, first guess at the structure, which DFT may not use (11 atoms): 29 s on 4 vCPUs (AMD EPYC).", "r²SCAN+rVV10 single point, 3 runs (11 atoms): from 14 s (35 k-points, spin-polarised) to 16 s (128 k-points, light settings) on 4 vCPUs (AMD EPYC), summing to 44 s.", "r²SCAN+rVV10 single point, 11 runs: from 7 s (11 atoms, 240 k-points, light settings) to 35 s (22 atoms, 120 k-points, spin-polarised, light settings) on 16 vCPUs (AMD EPYC), summing to 3.0 min.", "r²SCAN+rVV10 relaxation (11 atoms, 128 k-points, 5 steps): 12 s on 16 vCPUs (AMD EPYC).", "r²SCAN+rVV10 single point with band energies (11 atoms, 200 k-points, bands at 142 k-points): 25 s on 16 vCPUs (AMD EPYC).", "r²SCAN+rVV10 single point with density of states (11 atoms, 147 k-points, 1,176-point k-mesh for the density of states): 17 s on 16 vCPUs (AMD EPYC).", "r²SCAN+rVV10+SOC single point with density of states (11 atoms, 147 k-points, 1,176-point k-mesh for the density of states): 63 s on 16 vCPUs (AMD EPYC).", "Together these used 84 vCPU-minutes."]}}